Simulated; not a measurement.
{"formula": "TlInP2Se6", "space_group": "P-1", "property": "relaxed structure and ground state", "method": {"name": "PBE+D3", "program": "dft", "in_general": "The crystal is relaxed with density functional theory in a plane-wave PAW code, using PBE+D3, with spin. That is PBE, a GGA functional, with the D3(BJ) correction for dispersion forces. DFT starts from a learned potential's guess (PET-MAD or PET-OMat) where that lies near the starting structure, and from the starting structure too where the guess goes far. A few collinear magnetic orders are tried wherever a moment survives, and the relaxation keeps the starting symmetry unless such an order lowers it. All this is at 0 K, for perfectly ordered crystals, without zero-point energy, spin–orbit coupling or a Hubbard U.", "caveats": ["Spin–orbit coupling, which is left out, may narrow this gap. In our tests on 202 insulators with thallium, pooled over methods from PBE and r²SCAN to hybrids and G₀W₀, it took 0.15 eV off the gap in the median, and up to 1.0."]}, "caution": "Some of these results are doubtful; see the notes after them.", "structure": {"cell": {"a": 6.462, "b": 7.474, "c": 12.208, "alpha": 100.14, "beta": 93.61, "gamma": 114.41}, "sites": [["Tl", "2i", 0.1917, 0.3367, 0.0409], ["In", "2i", 0.2912, 0.0636, 0.5931], ["P", "2i", 0.0622, 0.6489, 0.2992], ["P", "2i", 0.2014, 0.9472, 0.2466], ["Se", "2i", 0.066, 0.293, 0.5361], ["Se", "2i", 0.0965, 0.9837, 0.7809], ["Se", "2i", 0.2162, 0.5715, 0.8268], ["Se", "2i", 0.3375, 0.9086, 0.0914], ["Se", "2i", 0.3525, 0.5685, 0.3199], ["Se", "2i", 0.4703, 0.1667, 0.3915]], "relaxed_in": "PBE+D3", "starting_structure": "a measured one from the Crystallography Open Database", "before_relaxation": {"space_group": "P-1", "cell": {"a": 6.431, "b": 7.5, "c": 12.124, "alpha": 100.55, "beta": 93.74, "gamma": 113.45}, "sites": [["Tl", "2i", 0.1888, 0.3281, 0.0387], ["In", "2i", 0.2938, 0.0696, 0.5937], ["P", "2i", 0.066, 0.6531, 0.2967], ["P", "2i", 0.1999, 0.946, 0.2467], ["Se", "2i", 0.0563, 0.285, 0.5373], ["Se", "2i", 0.0946, 0.9807, 0.7765], ["Se", "2i", 0.2043, 0.5604, 0.8306], ["Se", "2i", 0.329, 0.9095, 0.0897], ["Se", "2i", 0.3573, 0.5744, 0.3171], ["Se", "2i", 0.4689, 0.1586, 0.39]]}}, "values": {"volume_Å3_per_atom": 26.13, "density_g_per_cm3": 5.43, "formation_energy_eV_per_atom": -0.275, "band_gap_eV": 1.36, "least_direct_gap_eV": 1.48, "magnetic_order": "none"}, "measured": ["Measured at 175 K: a = 6.431 Å, b = 7.500 Å, c = 12.124 Å, α = 100.55°, β = 93.74° and γ = 113.45° (McGuire et al., Chemistry of Materials, 2005; COD 4000513). The relaxed volume is 0.2% larger. In the measured cell, the relaxed fractional coordinates put every atom within 0.11 Å of its measured place."], "notes_on_the_results": {"notes": ["Relaxed TlInP₂Se₆: space group P-1, 20 atoms in the primitive cell, 26.13 Å³ per atom, 5.43 g/cm³", "Neighbours: Tl has 9 Se at 3.28 to 3.90 Å [1 more Se at 4.41 Å]. In has 6 Se at 2.72 to 2.88 Å [InSe₆ octahedron, angles 78 to 100°]. P1 and P2 have 3 Se at 2.15 to 2.26 Å and 1 P at 2.26 Å. Se1 and Se6 have 1 P at 2.25 to 2.26 Å and 2 In at 2.76 to 2.88 Å. Se2 has 1 P at 2.21 Å, 1 In at 2.72 Å (P–Se–In 101°) and 2 Tl at 3.55 and 3.59 Å. Se3 has 1 P at 2.15 Å and 3 Tl (1 at 3.37, 1 at 3.42 and 1 at 3.79 Å). Se4 has 1 P at 2.16 Å and 3 Tl (1 at 3.28, 1 at 3.82 and 1 at 3.90 Å). Se5 has 1 P at 2.21 Å, 1 In at 2.72 Å (P–Se–In 102°) and 1 Tl at 3.42 Å. The shortest Tl–P distance is 3.88 Å and In–In 3.93 Å.", "DFT ends in this structure both from the starting structure and from a learned potential's guess.", "Formation energy: −0.275 eV per atom, from hcp Tl (space group P6_3/mmc), fcc In (space group Fm-3m, not its usual form), black P (space group Cmce; measured enthalpies usually start from red P or else from white P, which lies higher) and trigonal Se (space group P3_121).", "D3's coefficients for Tl aren't steady in this crystal. As its lengths go from 85% to 102%, their change moves D3's energy by 15.2 meV per atom, by the program s-dftd3. In our tests of HSE06+D3, crystals in which it moved by over 8 meV per atom typically came out 2% larger in volume than in r²SCAN+rVV10, and others 3% smaller. So this cell and its energy may be false.", "Magnetism: no moments survive from a start with parallel spins.", "Band gap (PBE+D3): 1.36 eV, indirect, from the zone-boundary point k = (0.5, −0.5, 0.5) to a point near k = (0.02, −0.11, 0.41). The least direct gap is 1.48 eV, at a point near k = (−0.47, 0.33, 0.42). Spin–orbit coupling, which is left out, may narrow this gap. In our tests on 202 insulators with thallium, pooled over methods from PBE and r²SCAN to hybrids and G₀W₀, it took 0.15 eV off the gap in the median, and up to 1.0. Here k is in the reciprocal axes of the conventional cell."], "on_the_method": {"caveats": ["D3's coefficients for Tl aren't steady in this crystal. As its lengths go from 85% to 102%, their change moves D3's energy by 15.2 meV per atom, by the program s-dftd3. In our tests of HSE06+D3, crystals in which it moved by over 8 meV per atom typically came out 2% larger in volume than in r²SCAN+rVV10, and others 3% smaller. So this cell and its energy may be false.", "D3's coefficients change steeply with this crystal's size, which may have given it a false cell, energy, modulus or magnetic order."]}}, "run_times": {"this_calculation": ["PBE+D3 single point, 2 runs (20 atoms, 18 k-points, spin-polarised): 25 s each on 4 vCPUs (AMD EPYC).", "PBE+D3 relaxation, 4 runs (20 atoms): from 9 s (18 k-points, 7 steps) to 20 s (18 k-points, 11 steps) on 16 vCPUs (AMD EPYC), summing to 51 s.", "PBE+D3 single point with band energies, 3 runs (20 atoms, 18 k-points): from 13 s (bands at 88 k-points) to 16 s (bands at 45 k-points) on 16 vCPUs (AMD EPYC), summing to 43 s.", "PBE+D3 single point with band energies, 2 runs (20 atoms, 18 k-points, bands at 15 k-points): 13 to 15 s each on 4 vCPUs (AMD EPYC).", "s-dftd3, D3 dispersion energies at several volumes (20 atoms): 1 s on 4 vCPUs (Intel Xeon).", "Together these used 30 vCPU-minutes."]}}